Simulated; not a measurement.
{"material": "amorphous SiO₂/largely crystalline HfO₂ with an oxide layer of 75% Te and 25% La", "family": "dipole layers between amorphous silica and largely crystalline hafnia", "design": {"dopant": "Te", "codopant": "La", "share": 25}, "added_cations_1e14_per_cm2": {"La": 1.81, "Te": 5.44}, "method": "Learned potentials made this structure. NEP89 quenched the two films, and PET-MAD relaxed them, and then, with every mass set to 25 u, melted the middle of the stack at 5000 K, held it at 3200 K for 4.5 ps, cooled it to 1400 K in 9 ps and then to 100 K, and relaxed it. r²SCAN at 500 eV (PAW, Γ point, dipole correction) then relaxed it for up to 12 steps, towards 0.12 eV/Å. Atoms tagged 0 stayed where the potentials put them, and those tagged 2 moved as one body. The undoped stacks' and crystalline oxides' values were calculated beforehand in the DFT code, with the same PAW files. A threshold shift is the vacuum step of a blank, which is the same stack with a layer of HfO₂, less this stack's.", "check_against_measurements": "This method missed its check: for six elements, differences between mean shifts were 0.32 V off, where 0.25 was allowed and predicting no change gives 0.44. That supports a large change's direction, and not its size. The other quantities are unchecked. No measured shift was compared for Te.", "limits": "There is no silicon channel, gate metal or fixed charge, and the layer was put at the interface by hand. The potentials have no explicit long-range electrostatics. PET-MAD's energies favour large dipoles more than r²SCAN's do, so it probably exaggerates differences between layers. The slab's free faces can set its gap. The melt's height is fixed by an assumed volume for each oxide, which the added thickness mostly repeats.", "note": "This is one small glass. Its step scatters from glass to glass by 0.6 to 1.2 V, depending on the layer, so only the mean of many is a prediction. A state's shares are as the DFT code divides it among the atoms, and another division would give other shares.", "zero_of_the_shifts": "The blank only adds HfO₂ to HfO₂, which should shift nothing, yet its vacuum step lies 0.26 ± 0.05 V from that of the stack with no layer, for an unknown cause. So the zero of these shifts is unsure by about that much, and those from the blank were mostly more negative than the measured ones.", "threshold_shift_of_all_cells_V": {"mean": -0.716, "standard_error": 0.081, "cells": 128, "mean_from_the_stack_with_no_layer": -0.451}, "r2SCAN": {"vacuum_step_hafnia_less_silica_eV": -0.622, "slab_gap_eV": 3.481, "highest_filled_state_shares": {"Si": 0.0, "O": 0.95, "Hf": 0.04, "Te": 0.0, "La": 0.0}, "lowest_empty_state_shares": {"Si": 0.01, "O": 0.46, "Hf": 0.03, "Te": 0.5, "La": 0.0}, "threshold_shift_V": -1.23, "largest_force_left_eV_per_angstrom": 0.096, "dopants": {"La": {"effective_coordination_number": 5.02, "oxygen_bond_angstrom": 2.405, "share_of_its_oxygens_on_Si": 0.36, "share_of_its_oxygens_on_Hf": 0.64}, "Te": {"effective_coordination_number": 3.45, "oxygen_bond_angstrom": 1.947, "share_of_its_oxygens_on_Si": 0.59, "share_of_its_oxygens_on_Hf": 0.36}}, "Si_O_Si_bridges": 39, "oxygens_on_one_Si": 19, "O_O_bonds": 0}, "structure_from_the_learned_potentials": {"cell_angstrom": [10.5, 10.5, 30.0], "elements": "Si Si Si O O O O O Si O O O O O O O O O Si O Si O O O Si O O O O O Si O Si O O Si Si O Si Si Si O O O Si O O O Si O O Si O Si Si O O O O O O O O Si O O O Si Si O Si Si Hf O O Hf Hf O Hf O O O O O O Hf O Hf O Hf Hf O O Hf Hf O O O O Hf O O Hf O O O O Hf Hf Hf O Hf O O O O O Hf O O O O O Hf O Hf Hf O Hf O O O Hf O Hf O O O O O Hf O O O O O Te O O La Te Te O Te O O La Te O O O O O Te O O O", "tags": "10100011001001011011010010101011010110001111011001101101000110010101100012212221222112122222121212221112112111221111212111212122111122222121112111111111111111111111111", "positions_angstrom": [[4.413, 8.337, 12.977], [5.356, 6.507, 5.919], [5.559, 1.507, 9.254], [4.18, 5.397, 5.758], [1.628, 4.806, 5.686], [1.114, 8.47, 7.853], [4.644, 2.186, 10.404], [7.5, 5.666, 13.123], [8.049, 5.33, 6.13], [6.78, 2.412, 8.583], [0.584, 5.329, 13.788], [6.089, 2.103, 6.066], [2.906, 4.525, 7.982], [10.473, 0.9, 10.683], [0.042, 10.028, 6.054], [10.096, 4.602, 11.587], [5.076, 8.124, 14.504], [6.75, 5.894, 5.325], [3.432, 5.495, 9.165], [7.685, 8.778, 11.267], [1.043, 8.726, 6.26], [5.562, 8.149, 9.761], [2.514, 9.02, 5.701], [9.442, 9.755, 8.387], [0.345, 1.943, 9.512], [4.476, 9.098, 7.605], [4.258, 6.924, 12.19], [7.927, 3.803, 6.639], [5.567, 5.421, 18.202], [8.487, 1.21, 6.836], [8.928, 4.006, 10.614], [0.137, 9.626, 12.732], [0.017, 8.71, 9.01], [9.21, 8.128, 14.609], [3.513, 2.834, 6.045], [0.837, 10.271, 11.472], [0.192, 3.975, 12.965], [0.571, 7.324, 5.6], [4.574, 1.642, 6.418], [4.758, 7.742, 8.439], [4.966, 7.039, 17.721], [9.608, 2.967, 9.594], [6.218, 0.162, 9.894], [5.231, 4.492, 12.266], [0.358, 5.767, 6.039], [1.825, 2.56, 9.887], [0.834, 9.046, 10.362], [5.62, 6.753, 7.501], [9.351, 6.058, 8.565], [2.876, 5.165, 10.728], [8.56, 5.231, 9.668], [4.083, 9.208, 6.024], [6.803, 3.065, 13.826], [1.253, 5.156, 15.285], [9.804, 0.37, 7.258], [9.752, 7.359, 9.444], [4.896, 7.964, 5.299], [0.142, 5.61, 7.66], [4.504, 1.344, 8.023], [5.245, 9.353, 12.039], [6.436, 7.38, 16.973], [0.369, 1.413, 7.963], [4.37, 0.25, 5.6], [6.808, 4.256, 12.692], [9.456, 5.36, 5.304], [4.98, 5.493, 9.808], [3.315, 7.041, 8.605], [4.409, 5.54, 11.365], [6.253, 9.26, 10.735], [8.207, 6.273, 7.451], [3.06, 4.377, 6.358], [7.349, 2.369, 7.047], [4.594, 4.328, 16.546], [9.944, 5.17, 24.644], [6.447, 7.977, 24.7], [8.189, 0.092, 20.57], [1.197, 9.128, 24.269], [9.946, 10.42, 24.645], [8.194, 3.878, 24.273], [4.638, 1.057, 18.813], [1.196, 7.658, 22.878], [1.194, 5.134, 22.686], [2.944, 5.17, 24.64], [6.273, 3.181, 17.348], [0.676, 3.72, 15.85], [2.946, 1.295, 23.17], [4.154, 8.554, 17.237], [8.198, 9.127, 24.273], [6.442, 2.728, 24.701], [6.445, 1.291, 23.175], [1.195, 3.878, 24.268], [8.193, 2.407, 22.887], [8.341, 6.356, 18.803], [2.946, 6.544, 23.17], [8.307, 5.457, 20.664], [4.704, 10.384, 22.687], [6.408, 1.083, 20.998], [2.946, 7.98, 24.695], [4.701, 5.135, 22.688], [4.696, 3.878, 24.27], [1.194, 6.392, 18.864], [2.814, 4.524, 15.112], [10.075, 2.584, 19.371], [8.196, 7.657, 22.884], [9.262, 3.622, 17.911], [2.904, 3.088, 17.406], [8.195, 5.131, 22.69], [1.943, 7.634, 17.551], [7.666, 4.712, 17.699], [8.589, 8.34, 18.434], [4.698, 7.659, 22.882], [9.943, 1.292, 23.173], [2.809, 0.912, 20.926], [9.975, 1.157, 21.039], [7.133, 4.054, 19.794], [3.08, 9.048, 13.593], [8.195, 10.382, 22.69], [6.213, 2.3, 19.265], [6.445, 5.168, 24.647], [9.729, 9.336, 19.835], [3.635, 6.214, 17.105], [6.473, 6.341, 21.105], [1.194, 10.384, 22.686], [2.95, 2.206, 19.309], [9.949, 7.98, 24.696], [1.096, 5.387, 20.501], [4.699, 9.128, 24.271], [1.193, 2.407, 22.879], [1.081, 10.248, 20.365], [4.727, 7.367, 19.331], [9.787, 4.076, 20.642], [8.208, 5.507, 15.947], [6.447, 6.542, 23.174], [4.696, 2.409, 22.881], [9.945, 6.543, 23.172], [6.446, 10.418, 24.649], [2.947, 10.421, 24.639], [10.409, 8.411, 17.324], [2.944, 2.73, 24.694], [3.005, 6.056, 21.016], [4.827, 5.496, 20.329], [7.123, 9.21, 19.568], [9.946, 2.73, 24.698], [9.972, 6.559, 21.105], [2.259, 9.031, 19.393], [2.354, 0.438, 11.617], [2.406, 2.591, 15.588], [9.471, 3.109, 13.58], [8.413, 0.715, 14.57], [9.363, 7.735, 12.301], [2.931, 2.282, 11.456], [9.792, 9.508, 15.739], [1.534, 3.552, 19.794], [3.796, 9.48, 15.467], [8.224, 9.509, 16.822], [7.602, 3.598, 11.415], [4.611, 9.615, 20.164], [8.281, 2.498, 14.934], [1.209, 6.526, 16.029], [5.651, 5.35, 15.251], [2.034, 9.228, 16.06], [4.318, 2.587, 15.382], [1.078, 1.168, 18.896], [6.983, 6.702, 15.088], [8.19, 1.519, 19.149], [4.487, 3.489, 19.888], [1.422, 2.96, 12.777]]}, "structure_after_r2SCAN": {"cell_angstrom": [10.5, 10.5, 30.0], "elements": "Si Si Si O O O O O Si O O O O O O O O O Si O Si O O O Si O O O O O Si O Si O O Si Si O Si Si Si O O O Si O O O Si O O Si O Si Si O O O O O O O O Si O O O Si Si O Si Si Hf O O Hf Hf O Hf O O O O O O Hf O Hf O Hf Hf O O Hf Hf O O O O Hf O O Hf O O O O Hf Hf Hf O Hf O O O O O Hf O O O O O Hf O Hf Hf O Hf O O O Hf O Hf O O O O O Hf O O O O O Te O O La Te Te O Te O O La Te O O O O O Te O O O", "tags": "10100011001001011011010010101011010110001111011001101101000110010101100012212221222112122222121212221112112111221111212111212122111122222121112111111111111111111111111", "positions_angstrom": [[4.387, 8.304, 13.0], [5.356, 6.507, 5.919], [5.538, 1.528, 9.264], [4.18, 5.397, 5.758], [1.628, 4.806, 5.686], [1.114, 8.47, 7.853], [4.588, 2.22, 10.382], [7.319, 5.291, 13.167], [8.049, 5.33, 6.13], [6.78, 2.412, 8.583], [0.157, 4.819, 13.896], [6.089, 2.103, 6.066], [2.906, 4.525, 7.982], [10.449, 0.943, 10.662], [0.042, 10.028, 6.054], [9.986, 4.183, 11.563], [4.998, 7.979, 14.532], [6.75, 5.894, 5.325], [3.404, 5.502, 9.164], [7.708, 8.842, 11.18], [1.043, 8.726, 6.26], [5.55, 8.147, 9.764], [2.514, 9.02, 5.701], [9.442, 9.755, 8.387], [0.276, 1.986, 9.479], [4.476, 9.098, 7.605], [4.276, 6.88, 12.193], [7.927, 3.803, 6.639], [5.101, 4.958, 18.122], [8.487, 1.21, 6.836], [8.79, 3.878, 10.519], [0.183, 9.767, 12.742], [0.017, 8.71, 9.01], [9.087, 8.01, 14.529], [3.513, 2.834, 6.045], [0.861, 10.349, 11.442], [-0.051, 3.514, 12.957], [0.571, 7.324, 5.6], [4.574, 1.642, 6.418], [4.758, 7.742, 8.439], [4.735, 6.69, 17.678], [9.438, 2.886, 9.423], [6.157, 0.184, 9.924], [5.041, 4.354, 12.226], [0.358, 5.767, 6.039], [1.716, 2.669, 9.88], [0.78, 9.068, 10.387], [5.62, 6.753, 7.501], [9.351, 6.058, 8.565], [2.798, 5.221, 10.704], [8.609, 5.24, 9.709], [4.083, 9.208, 6.024], [6.579, 2.66, 13.573], [0.796, 4.594, 15.385], [9.804, 0.37, 7.258], [9.756, 7.362, 9.431], [4.896, 7.964, 5.299], [0.142, 5.61, 7.66], [4.504, 1.344, 8.023], [5.286, 9.284, 12.079], [6.344, 6.716, 17.047], [0.369, 1.413, 7.963], [4.37, 0.25, 5.6], [6.595, 3.958, 12.579], [9.456, 5.36, 5.304], [4.943, 5.452, 9.814], [3.315, 7.041, 8.605], [4.338, 5.512, 11.359], [6.228, 9.268, 10.739], [8.207, 6.273, 7.451], [3.06, 4.377, 6.358], [7.349, 2.369, 7.047], [4.231, 3.998, 16.407], [9.614, 4.677, 24.559], [6.117, 7.484, 24.615], [7.862, -0.341, 20.478], [0.868, 8.635, 24.184], [9.616, 9.927, 24.56], [7.865, 3.384, 24.188], [4.307, 0.612, 18.678], [0.866, 7.165, 22.793], [0.864, 4.641, 22.601], [2.615, 4.677, 24.555], [5.903, 2.8, 17.214], [0.348, 3.063, 15.815], [2.616, 0.801, 23.085], [4.388, 8.333, 17.263], [7.868, 8.634, 24.188], [6.113, 2.234, 24.616], [6.115, 0.798, 23.09], [0.865, 3.385, 24.183], [7.863, 1.914, 22.802], [8.083, 5.892, 18.782], [2.617, 6.051, 23.085], [7.977, 4.939, 20.59], [4.374, 9.89, 22.602], [6.08, 0.64, 20.882], [2.617, 7.487, 24.61], [4.371, 4.641, 22.603], [4.366, 3.385, 24.185], [0.868, 5.945, 18.885], [2.402, 4.14, 15.168], [9.72, 2.139, 19.21], [7.866, 7.164, 22.799], [8.83, 3.245, 17.84], [2.694, 2.561, 17.257], [7.865, 4.638, 22.605], [1.523, 7.154, 17.529], [7.255, 4.388, 17.598], [8.208, 7.866, 18.37], [4.368, 7.165, 22.797], [9.614, 0.799, 23.088], [2.463, 0.446, 20.803], [9.648, 0.695, 20.925], [6.735, 3.624, 19.666], [3.071, 9.042, 13.563], [7.865, 9.889, 22.605], [5.874, 1.861, 19.104], [6.115, 4.675, 24.562], [9.378, 8.87, 19.754], [3.364, 6.04, 16.928], [6.153, 5.845, 21.029], [0.864, 9.89, 22.601], [2.62, 1.744, 19.194], [9.619, 7.486, 24.611], [0.76, 4.858, 20.458], [4.37, 8.635, 24.186], [0.864, 1.914, 22.794], [0.736, 9.798, 20.242], [4.416, 6.91, 19.296], [9.444, 3.54, 20.566], [8.033, 5.017, 15.814], [6.117, 6.048, 23.089], [4.366, 1.916, 22.796], [9.615, 6.05, 23.087], [6.116, 9.925, 24.564], [2.617, 9.928, 24.554], [10.088, 8.062, 17.257], [2.614, 2.237, 24.609], [2.671, 5.536, 20.944], [4.497, 5.014, 20.26], [6.791, 8.743, 19.5], [9.616, 2.236, 24.612], [9.64, 6.034, 21.037], [1.92, 8.58, 19.246], [2.404, 0.457, 11.419], [2.176, 2.118, 15.434], [9.243, 2.522, 13.398], [8.058, 0.327, 14.562], [9.407, 7.946, 12.262], [2.862, 2.322, 11.403], [9.462, 9.294, 15.824], [1.177, 3.096, 19.58], [3.736, 9.185, 15.585], [7.858, 9.113, 16.787], [7.4, 3.503, 11.228], [4.308, 9.18, 20.031], [7.996, 2.133, 14.781], [0.666, 5.906, 16.207], [5.438, 4.974, 15.185], [2.034, 8.586, 16.022], [4.037, 2.326, 15.097], [0.725, 0.688, 18.758], [6.855, 6.225, 14.978], [7.849, 1.058, 19.021], [4.13, 3.0, 19.813], [1.283, 2.614, 12.824]]}, "run_times": ["melt and quench of 2 cells with the learned potential PET-MAD, 64 runs (167 atoms): 2,096 to 5,328 s each on 4 vCPUs (AMD EPYC, Intel Xeon).", "r²SCAN relaxation, 128 runs (167 atoms): 142 to 1,165 s each on 16 vCPUs (AMD EPYC, Intel Xeon).", "HSE06 single point, 4 runs (167 atoms): 651 to 1,505 s each on 16 vCPUs (AMD EPYC, Intel Xeon)."]}